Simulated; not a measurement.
{"formula": "Sr2Pd4AuGa3", "space_group": "P-4m2", "property": "Mössbauer parameters", "of": {"nucleus": "197Au"}, "method": {"name": "r²SCAN", "program": "dft", "known_error": "Those of linear gold(I) were 11 to 38% too small, and those of square-planar gold(III) up to 1.9 mm/s off, most of all where the measured one is near zero."}, "notes": ["Spin–orbit coupling is left out, which can move the gradients at and beside Au. In our tests it moved some heavy elements' by next to nothing, and Bi's in Bi₂Se₃ by over half.", "The line was fitted to shifts from −1.47 to +2.45 mm/s, so one outside that range may be further off."], "structure": {"cell": {"a": 4.417, "c": 10.388}, "sites": [["Sr", "2g", 0, 0.5, 0.2516], ["Pd", "1a", 0, 0, 0], ["Pd", "1b", 0.5, 0.5, 0], ["Pd", "2g", 0, 0.5, 0.6458], ["Au", "1c", 0.5, 0.5, 0.5], ["Ga", "1d", 0, 0, 0.5], ["Ga", "2g", 0, 0.5, 0.8831]], "relaxed_in": "r²SCAN", "starting_structure": "a calculated one from the Alexandria database"}, "values": {"sites": {"Au": {"isomer_shift_mm_per_s": null, "quadrupole_splitting_mm_per_s": 0.65, "Vzz_1e21_V_per_m2": 6.17, "asymmetry": 0, "Vzz_axis": "along c"}}}, "ground_state": {"method": "r²SCAN", "program": "dft", "energy_above_hull_meV_per_atom": 99, "magnetic_order": "none"}, "notes_on_the_results": {"notes": ["The parameters are for atoms at rest. Velocities are for the γ ray of 77.3 keV. The splitting has the sign of eQVzz, for the ground level's tabulated quadrupole moment Q of +547 mb (Stone, IAEA, INDC(NDS)-0833, 2021).", "At Au the isomer shift comes out as +3.52 mm/s.", "By Löwdin's projections in the DFT code, Au's d orbitals hold 9.69 electrons, and dxy + dx²−y² − (dxz + dyz)/2 − dz² is −0.02, with z along the axis of Vzz. These counts move charge from anions to cations, so they compare only between sites with like neighbours, and to about 0.03 electron. A positive imbalance makes Vzz more positive, but uneven p orbitals, which aren't counted, often outweigh it.", "The isomer shift is against a source in Pt, from the density at the nucleus by a straight line that is fitted to the measured shifts of 12 sites. It misses those by nearly a fifth of their range, so the shift isn't given as a value."]}, "run_times": {"this_property": ["r²SCAN single point with electric field gradients (10 atoms, 1,960 k-points): 2.0 min on 4 vCPUs (Intel Xeon).", "r²SCAN single point with electric field gradients on a coarser k-mesh as a check (10 atoms, 968 k-points): 72 s on 4 vCPUs (Intel Xeon).", "r²SCAN single point (10 atoms, 432 k-points): 62 s on 4 vCPUs (Intel Xeon).", "Together these used 17 vCPU-minutes."]}}